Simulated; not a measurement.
{"formula": "Ba2GaAl4Si3", "space_group": "P-4m2", "property": "electric field gradients and quadrupole couplings", "method": {"name": "r²SCAN", "program": "dft", "known_error": "In our tests on 74 crystals, 83 quadrupole couplings of various elements lay typically 10% from the measured ones, and within 25% four times in five, though small ones can be far off."}, "notes": ["The gradients are for atoms at rest. Vzz is the tensor's principal value of largest size. A coupling is the size of eQVzz/h, for the isotope's tabulated quadrupole moment Q (Stone, IAEA, INDC(NDS)-0833, 2021). A site's number counts its element's sites in the structure's order."], "caution": "Some of these results are doubtful; see the notes after them.", "structure": {"cell": {"a": 4.666, "c": 10.168}, "sites": [["Ba", "2g", 0, 0.5, 0.243], ["Ga", "1a", 0, 0, 0], ["Al", "1c", 0.5, 0.5, 0.5], ["Al", "1d", 0, 0, 0.5], ["Al", "2g", 0, 0.5, 0.8792], ["Si", "1b", 0.5, 0.5, 0], ["Si", "2g", 0, 0.5, 0.6202]], "relaxed_in": "r²SCAN", "starting_structure": "a calculated one from the Alexandria database"}, "values": {"sites": {"Ba": {"Vzz_1e21_V_per_m2": -0.96, "asymmetry": 0.8, "isotope": "137Ba", "quadrupole_coupling_size_MHz": 5.47, "highest_NQR_line_MHz": 3.01}, "Ga": {"Vzz_1e21_V_per_m2": -7.2, "asymmetry": 0.0, "isotope": "69Ga", "quadrupole_coupling_size_MHz": 29.8, "highest_NQR_line_MHz": 14.9}, "Al1": {"Vzz_1e21_V_per_m2": -1.21, "asymmetry": 0.0, "Vzz_axis": "along c", "isotope": "27Al", "quadrupole_coupling_size_MHz": 4.31, "highest_NQR_line_MHz": 1.29}, "Al2": {"Vzz_1e21_V_per_m2": -1.11, "asymmetry": 0.0, "Vzz_axis": "along c", "isotope": "27Al", "quadrupole_coupling_size_MHz": 3.92, "highest_NQR_line_MHz": 1.18}, "Al3": {"Vzz_1e21_V_per_m2": -0.86, "asymmetry": 0.31, "Vzz_axis": "at right angles to c", "isotope": "27Al", "quadrupole_coupling_size_MHz": 3.06, "highest_NQR_line_MHz": 0.9}, "Si1": {"Vzz_1e21_V_per_m2": -3.78, "asymmetry": 0.0}, "Si2": {"Vzz_1e21_V_per_m2": -0.29, "asymmetry": 0.17}}}, "ground_state": {"method": "r²SCAN", "program": "dft", "energy_above_hull_meV_per_atom": 90, "magnetic_order": "none"}, "notes_on_the_results": {"notes": ["By Löwdin's projections, Al1's p orbital along the axis of Vzz holds 0.71 electrons, and the two across it 0.60 each on average; Al2's p orbital along the axis of Vzz holds 0.70 electrons, and the two across it 0.60 each on average; Al3's p orbital along the axis of Vzz holds 0.72 electrons, and the two across it 0.65 each on average. These counts move charge from anions to cations, so they compare only between sites with like neighbours, and to about 0.03 electron. In our tests an imbalance of under 0.2 electron followed the gradient poorly.", "At Ba, Ga, Si1 and Si2, a coarser mesh of k-points may change the gradient by up to a quarter, or by 0.04 × 10²¹ V/m² where it is small.", "Where the asymmetry is near 1, Vzz's sign and axis say little."]}, "run_times": {"this_property": ["r²SCAN single point with electric field gradients, 2 runs (10 atoms): 13 s (968 k-points) and 24 s (1,800 k-points) on 16 vCPUs (Intel Xeon).", "r²SCAN single point (10 atoms, 384 k-points): 33 s on 4 vCPUs (Intel Xeon).", "Together these used 12 vCPU-minutes."]}}